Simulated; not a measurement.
{"formula": "Rb2ReO2F4", "space_group": "Cmc2_1", "property": "relaxed structure and formation energy", "method": {"name": "r²SCAN", "program": "dft", "known_error": "On oxides and halides in our tests, it missed measured formation enthalpies by 0.07 eV per atom and volumes by 1% on average. Its competing phases and elements may have used any of our builds. Put on one zero, their energies agreed within 0.13 meV per atom in nine of ten, but about one magnetic run in fifty ended in another state."}, "notes": ["A learned potential took the relaxation's first steps, and DFT finished it. No distortion of lower symmetry was looked for, except any that an order of spins or orbitals brings, so the crystal may be unstable against one.", "The values with spin–orbit coupling rest on a further run, with no atom moved and the spins started along c. All the others leave it out.", "The hull is built from a list of measured and predicted phases of these elements, in the same method. Most of those were relaxed by a learned potential and then loosely by DFT, which in a few left the potential's cell as it was.", "In our tests the cohesive energies of 22 transition metals missed by 0.4 eV per atom on average, and a compound carries its elements' errors in proportion.", "A label such as Rb1 counts that element's sites, in the structure's order.", "The formation energy is relative to bcc Rb, hcp Re, O₂ molecules and F₂ molecules.", "Our list of phases has no other structure of this formula, so none was compared.", "The magnetic orders were compared without spin–orbit coupling, which is strong on Re, and can change which is lowest.", "r²SCAN can choose the wrong magnetic order, or give one to a crystal that really has none."], "caution": "Some of these results are doubtful; see the notes after them.", "structure": {"cell": {"a": 5.979, "b": 14.288, "c": 7.069}, "sites": [["Rb", "4a", 0, 0.0504, -0.008], ["Rb", "4a", 0, 0.2721, 0.5], ["Re", "4a", 0, 0.3848, 0.9736], ["O", "8b", 0.2366, 0.3864, 0.8319], ["F", "4a", 0, 0.2473, 0.9753], ["F", "4a", 0, 0.4817, 0.5098], ["F", "8b", 0.2129, 0.3749, 0.1955]], "relaxed_in": "r²SCAN", "before_relaxation": {"source": "a guess, made by putting other elements into another crystal's structure, and relaxing or resizing it with learned potentials", "space_group": "Cmc2_1", "cell": {"a": 5.941, "b": 14.309, "c": 7.094}, "sites": [["Rb", "4a", 0, 0.0485, 0], ["Rb", "4a", 0, 0.2746, 0.4946], ["Re", "4a", 0, 0.3857, 0.9757], ["O", "8b", 0.2325, 0.3852, 0.828], ["F", "4a", 0, 0.2482, 0.9915], ["F", "4a", 0, 0.4804, 0.5077], ["F", "8b", 0.216, 0.3801, 0.1954]]}}, "values": {"formation_energy_eV_per_atom": -2.553, "energy_above_hull_meV_per_atom": 0, "cohesive_energy_eV_per_atom": 4.58, "band_gap_eV": 1.05, "gap_is_direct": true, "least_direct_gap_eV": 1.05, "density_g_per_cm3": 5.12, "volume_Å3_per_atom": 16.77, "magnetic_order": "antiferromagnetic", "kind_of_order_is_decided_in_this_method": false, "net_moment_μB_per_formula_unit": 0.0, "formation_energy_with_spin_orbit_eV_per_atom": -2.546, "band_gap_with_spin_orbit_eV": 1.0, "dimensions_of_bonding": 3, "is_polar": true, "nearest_neighbours_Å": {"Re–O": 1.73, "Re–F": 1.92, "Rb–F": 2.82}, "neighbours": {"Rb1": "7 F at 2.82 to 3.36 Å and 4 O (2 at 3.01 and 2 at 3.04 Å)", "Rb2": "8 F at 2.90 to 3.38 Å and 4 O (2 at 3.00 and 2 at 3.19 Å) [1 more F at 3.73 Å]", "Re": "2 O at 1.73 Å (109° apart) and 4 F (1 at 1.92, 1 at 1.96 and 2 at 2.03 Å) [ReO₂F₄ octahedron, uneven bonds, angles 78 to 109°]", "O": "1 Re at 1.73 Å and 4 Rb at 3.00 to 3.19 Å", "F1": "1 Re at 1.96 Å and 4 Rb (1 at 2.82, 2 at 3.01 and 1 at 3.38 Å)", "F2": "1 Re at 1.92 Å and 3 Rb (1 at 3.00 and 2 at 3.03 Å)", "F3": "1 Re at 2.03 Å and 4 Rb at 2.90 to 3.36 Å"}, "shortest_distances_of_other_pairs_Å": {"Rb–Re": 3.72, "Rb–Rb": 3.82}, "lowest_mixture_of_other_formulas": [{"formula": "Rb3ReF8", "space_group": "P6_3mc", "share_of_atoms": 0.667, "formation_energy_eV_per_atom": -2.795, "structure_is_by_analogy": true}, {"formula": "RbReO4", "space_group": "I4_1/a", "share_of_atoms": 0.333, "formation_energy_eV_per_atom": -2.05, "structure_is_from": "the Materials Project"}], "energy_above_that_mixture_meV_per_atom": -6}, "notes_on_the_results": {"notes": ["The lowest orders that were compared lie within 1 meV per magnetic atom of each other, so in this method the crystal would order only below about 10 K, if at all, unless other pairs of spins couple more strongly.", "The magnetic order is undecided, since the lowest states are too close to rank with confidence.", "The gap depends on the order: in r²SCAN and on the same k-points, another state, with a net moment of 1.0 μB per formula unit, has a gap that is 0.13 eV narrower.", "The band gap is direct, at the zone-boundary point k = (0.5, 0.5, 0). The valence bands are as high at the zone-boundary point k = (0.5, 0.5, 0.5), to within 0.01 eV. Here k is in the reciprocal axes of the conventional cell.", "Without a U, the gap in r²SCAN of a compound with moments on an open d shell can be several times too narrow."]}, "run_times": {"relaxation_and_ground_state": ["The learned potential PET-MAD, first guess at the structure, which DFT may not use (18 atoms): 14 s on 4 vCPUs (Intel Xeon).", "r²SCAN single point, 4 runs (18 atoms): from 10 s (48 k-points, light settings) to 47 s (36 k-points, spin-polarised) on 4 vCPUs, summing to 91 s.", "r²SCAN single point, 9 runs (spin-polarised): from 8 s (36 atoms, 24 k-points, light settings) to 37 s (18 atoms, 160 k-points) on 16 vCPUs, summing to 3.3 min.", "r²SCAN relaxation (18 atoms, 60 k-points, spin-polarised, 7 steps): 15 s on 16 vCPUs (AMD EPYC).", "r²SCAN single point with band energies, 2 runs (18 atoms, 160 k-points, spin-polarised): 28 s (bands at 40 k-points) and 33 s (bands at 65 k-points) on 16 vCPUs (AMD EPYC).", "r²SCAN single point with band energies (18 atoms, 24 k-points, bands at 11 k-points, spin-polarised): 16 s on 4 vCPUs (AMD EPYC).", "r²SCAN+SOC single point with band energies (18 atoms, 24 k-points, bands at 11 k-points): 21 s on 16 vCPUs (Intel Xeon).", "Together these used 87 vCPU-minutes."]}}